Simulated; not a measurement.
{"material": "A free film of monoclinic (P2₁/c) HfO2 with (111) faces, 5 layers of cations thick, at its crystal's own lattice, with 2 × (O replaced by NH) on each face of the cell", "series": ["A free film of monoclinic (P2₁/c) HfO2 with (111) faces, 5 layers of cations thick, at its crystal's own lattice, with both faces ended alike. What changes is the ending.", "A free film of HfO2 with faces that come from the fluorite cube's {111}, 5 layers of cations thick, at its crystal's own lattice, with 2 × (O replaced by NH) on each face of the cell. What changes is the phase and its face.", "A free film of a compound in the phase monoclinic (P2₁/c) with (111) faces, 5 layers of cations thick, at its crystal's own lattice, with 2 × (O replaced by NH) on each face of the cell. What changes is the compound.", "A free film of monoclinic (P2₁/c) HfO2 with (111) faces, 5 layers of cations thick, at its crystal's own lattice, with n × (O replaced by NH) on each face of the cell. What changes is the number n."], "method": "Plane-wave PAW DFT in VASP 6.6.1, with static nuclei and a 600 eV cutoff, on a neutral periodic film of Hf20O36N4H4 with 14 Å of vacuum and a dipole correction. It was cut from the crystal's r²SCAN+rVV10 structure (indexed on a cell of 5.087, 5.183 and 5.249 Å at 90.0°, 99.3° and 90.0°), with a face of 7.262 × 7.377 Å at 114.9°. Energies are on a 1×2 k-mesh that is shifted off Γ. Levels are on a 2×2 one with Γ, which can miss a band's edge, and so are HSE06's energies, as differences from r²SCAN+rVV10's. One-shot HSE06 is HSE06's energy and levels on r²SCAN+rVV10's orbitals, without self-consistency. There is no vibrational energy, substrate or electrode. The learned potential PET-MAD, with an electrostatic term of ours, relaxed 552 arrangements of a face on 1 cut of the crystal, with the inside held, and then 48 whole films. With its steps, r²SCAN+rVV10 relaxed 5 structures, and this is the lowest that keeps the phase. The others ended +0.09, +0.28, +0.32 and +0.32 eV from it. No larger cell was searched, and no other phase unless the film fell into it. Every atom was free, with no symmetry. The other functionals' values are single points on that structure and on its crystal's. By our own marks, a film keeps its phase if at most a twentieth of its middle layers' bonds break, as few are new, and as vectors they lie within 0.42 Å of the crystal's on average. A bond that moves by over 1.2 Å counts as broken.", "known_errors": ["We have no measured energy for this sort of ending.", "The crystals' ionisation energies in HSE06, one-shot or self-consistent, against 9 from photoemission on oxides and GaN: 7% off on average (our mark is 10%), and 3 are too large in size; the changes between them are 71% off (mark 50%), and 24 of 27 go the right way. This missed our marks.", "A search with twice the effort, from another seed, found a lower form, by over 0.02 J/m², in 3 of 34 films with an ending or moved ions that keep their phase. The largest gain was 0.09 J/m², or 8% of their mean surface energy.", "The records give the forms so found, but a film with no such start may have missed as much.", "With hydrogen on the faces, the levels depend on which of several nearly tied arrangements is lowest. In 33 of our first 94 watered films with several forms, those within 0.1 eV of each other differed by over 0.5 eV in the vacuum's step, and by up to 1.9 eV, or 30% of an ionisation energy.", "In PBEsol, Quantum ESPRESSO's energies for each area differ from VASP's by 1.1% on average, in 82 of our bare films.", "On average over the 348 of our bare HfO2 films that had both, one-shot HSE06 differs from self-consistent HSE06 by 0.3% in the energy for each area, +0.05 eV (+0.6%) in the ionisation energy and +0.13 eV (+2.5%) in the gap.", "Another code, our DFT code, with its own PAW files, puts the polar, antipolar and tetragonal crystals' r²SCAN+rVV10 energies over the monoclinic's within 2.1 meV per cation of VASP's, and within 3.5%."], "thickness_at_the_crystal's_density_nm": 1.41, "r²SCAN+rVV10_phase": "Of the 56 bonds that its middle has as cut, it has broken 0, and it has made 0 new. As vectors they lie 0.03 Å from the crystal's. The coordination there is 6.7. So it keeps its phase.", "energies": {"about": "The film's energy over that of its crystal and the gases, for the area of its two faces, so it's their mean. The cell takes up 4 NH3 and gives off 4 H2O, as free molecules at 0 K.", "surface_energy_J_per_m2": {"r²SCAN+rVV10": 2.353, "r²SCAN": 2.133, "PBEsol": 1.958, "LDA": 2.2, "one-shot HSE06": 1.941, "spread_as_percent_of_the_main_value": 18}, "the_compound's_usual_phase": "monoclinic (P2₁/c)", "the_film's_energy_over_that_phase's_crystal_and_the_gases_meV_per_cation": {"r²SCAN+rVV10": 713.7, "r²SCAN": 647.0, "PBEsol": 593.8, "LDA": 667.3, "one-shot HSE06": 588.6}, "coverage": "4.12 × (O replaced by NH) per nm²", "energy_of_the_change_from_the_bare_film_eV": {"for": "each (O replaced by NH)", "r²SCAN+rVV10": 0.946, "r²SCAN": 0.98, "PBEsol": 0.844, "LDA": 0.843, "one-shot HSE06": 0.895, "methods_agree_on_the_sign": "yes"}}, "r²SCAN+rVV10_stress": {"about": "The film's stress beyond its crystal's, as the mean of its two faces. It's positive where a face would shrink, and x is along the cell's first axis.", "surface_stress_N_per_m": {"xx": 4.18, "yy": 1.92, "xy": -1.51}}, "levels_eV": {"the_top's_vacuum_over_the_bottom's": {"r²SCAN+rVV10": 0.0, "r²SCAN": 0.0, "PBEsol": 0.0, "LDA": 0.0}, "about_the_edges": "Against the vacuum beside each face. The film's own edges are its last filled and first empty levels, wherever in the film they lie. The crystal's edges are those of the bulk, placed by the mean potential at the middle layers' cations, so they leave out surface states and confinement.", "the_film's_own_edges": {"r²SCAN+rVV10": {"top": {"ionisation_energy": 6.09, "electron_affinity": 1.65}, "bottom": {"ionisation_energy": 6.09, "electron_affinity": 1.65}, "gap": 4.44}, "one-shot HSE06": {"top": {"ionisation_energy": 6.73, "electron_affinity": 1.26}, "bottom": {"ionisation_energy": 6.74, "electron_affinity": 1.26}, "gap": 5.47}}, "the_crystal's_edges": {"r²SCAN+rVV10": {"top": {"ionisation_energy": 6.34, "electron_affinity": 1.78}, "bottom": {"ionisation_energy": 6.34, "electron_affinity": 1.78}, "gap": 4.56}, "one-shot HSE06": {"top": {"ionisation_energy": 7.07, "electron_affinity": 1.32}, "bottom": {"ionisation_energy": 7.07, "electron_affinity": 1.32}, "gap": 5.75}}, "change_in_the_crystal's_ionisation_energy_from_the_bare_film_as_the_faces'_mean": {"r²SCAN+rVV10": -1.02, "one-shot HSE06": -1.03, "methods_agree_on_the_sign": "yes"}}, "r²SCAN+rVV10_structure": {"about": "Coordinations are Hoppe's effective ones, with their weighted bond lengths. An anion's charge is Bader's, with its hydrogens'. A face's anions are those down to 1.2 Å under its outer layer of cations.", "space_group_within_0.05_A": "P-1", "its_cut_leaves_two_like_faces": true, "the_crystal": {"coordination": 6.8, "bond_A": 2.125, "bader_charge_e": 2.65, "anions": ["4 O on 3 cations at 2.08 Å, -1.30 e", "4 O on 4 cations at 2.19 Å, -1.35 e"]}, "layers_of_cations_from_the_top": {"coordination": [5.6, 6.8, 6.7, 6.8, 5.6], "bond_A": [2.12, 2.126, 2.123, 2.126, 2.12], "bader_charge_e": [2.58, 2.64, 2.65, 2.64, 2.58]}, "spacings_between_them_A": [2.767, 2.813, 2.813, 2.767], "their_changes_from_the_crystal's_percent": [-1.5, 0.1, 0.1, -1.5], "each_face's_anions_and_any_foreign_ones_inside": {"top": ["1 N on 4 cations at 2.13 Å, -1.70 e", "1 NH2 on 2 cations at 2.30 Å, -0.64 e", "1 O on 2 cations at 2.01 Å, -1.29 e", "4 O on 3 cations at 2.15 Å, -1.34 e", "1 O on 4 cations at 2.20 Å, -1.33 e"], "bottom": ["1 N on 4 cations at 2.13 Å, -1.70 e", "1 NH2 on 2 cations at 2.30 Å, -0.64 e", "1 O on 2 cations at 2.01 Å, -1.29 e", "4 O on 3 cations at 2.15 Å, -1.34 e", "1 O on 4 cations at 2.20 Å, -1.33 e"]}, "cell_A": [[7.262, 0.0, 0.0], [-3.105, 6.691, 0.0], [0.0, 0.0, 29.6]], "fractional_positions": {"H": "0.2115 0.2243 0.7641; 0.4518 0.2915 0.7548; 0.1115 0.8596 0.2453; 0.3516 0.9268 0.2359", "N": "0.3161 0.2533 0.7391; 0.1877 0.6832 0.6737; 0.3757 0.4679 0.3264; 0.2472 0.8977 0.2610", "O": "0.9757 0.3483 0.7197; 0.5357 0.0038 0.7165; 0.9457 0.8519 0.7102; 0.5733 0.5289 0.6728; 0.1270 0.1669 0.6577; 0.7770 0.2773 0.6486; 0.6976 0.9089 0.6344; 0.3543 0.0174 0.6255; 0.8958 0.6566 0.6189; 0.2994 0.4954 0.6118; 0.5395 0.3369 0.5772; 0.9382 0.1722 0.5704; 0.4842 0.8227 0.5641; 0.1431 0.9279 0.5550; 0.0516 0.5583 0.5409; 0.7138 0.6702 0.5322; 0.2633 0.3203 0.5229; 0.6608 0.1594 0.5174; 0.9026 0.9918 0.4827; 0.3000 0.8308 0.4771; 0.8495 0.4810 0.4678; 0.5117 0.5928 0.4591; 0.4204 0.2232 0.4450; 0.0791 0.3284 0.4359; 0.6251 0.9789 0.4296; 0.0238 0.8143 0.4229; 0.2639 0.6558 0.3882; 0.6676 0.4947 0.3812; 0.2091 0.1338 0.3746; 0.8658 0.2423 0.3657; 0.7865 0.8739 0.3514; 0.4363 0.9842 0.3423; 0.9900 0.6222 0.3272; 0.6176 0.2992 0.2898; 0.0277 0.1473 0.2835; 0.5876 0.8028 0.2803", "Hf": "0.8096 0.0616 0.6926; 0.2653 0.9813 0.6924; 0.2694 0.4471 0.6850; 0.8721 0.5480 0.6841; 0.6192 0.6445 0.6016; 0.1887 0.7181 0.5985; 0.6546 0.1207 0.5918; 0.2160 0.1889 0.5883; 0.9842 0.3037 0.5049; 0.5503 0.3792 0.5022; 0.0130 0.7719 0.4978; 0.5791 0.8475 0.4952; 0.3474 0.9622 0.4117; 0.9088 0.0305 0.4083; 0.3746 0.4331 0.4015; 0.9441 0.5067 0.3985; 0.6912 0.6031 0.3159; 0.2940 0.7040 0.3150; 0.2980 0.1699 0.3077; 0.7538 0.0895 0.3075"}}, "run_times": ["a crystal's r²SCAN+rVV10 relaxation in VASP, with steps from PET-MAD (12 atoms): 473 s on 16 vCPUs (AMD EPYC).", "a search of the faces with the learned potential PET-MAD, 5 runs (60 to 64 atoms): 140 to 381 s each on 16 vCPUs (AMD EPYC, Intel Xeon).", "a film's r²SCAN+rVV10 relaxation in VASP, with steps from PET-MAD, 6 runs (60 to 64 atoms): 643 to 1,004 s each on 16 vCPUs (AMD EPYC, Intel Xeon).", "relaxations with the learned potential PET-MAD, 2 runs (60 to 64 atoms): 38 to 54 s each on 8 vCPUs (AMD EPYC).", "a film's single points in VASP, in r²SCAN+rVV10, r²SCAN, PBEsol and the LDA, with Bader's charges by critic2, 2 runs (60 to 64 atoms): 888 to 1,069 s each on 16 vCPUs (AMD EPYC).", "a film's one-shot HSE06 single point in VASP, after one in r²SCAN+rVV10 (64 atoms): 595 s on 32 vCPUs (Intel Xeon).", "a crystal's single points in VASP, in r²SCAN+rVV10, r²SCAN, PBEsol and the LDA, with Bader's charges by critic2 (12 atoms): 330 s on 8 vCPUs (AMD EPYC).", "a crystal's one-shot HSE06 single point in VASP, after one in r²SCAN+rVV10, 2 runs (12 atoms): 135 to 345 s each on 8 vCPUs (AMD EPYC).", "a crystal's single points in VASP, in r²SCAN+rVV10, r²SCAN, PBEsol and the LDA, with Bader's charges by critic2 (12 atoms): 176 s on 16 vCPUs (AMD EPYC).", "a film's one-shot HSE06 single point in VASP, after one in r²SCAN+rVV10 (60 atoms): 1,817 s on 16 vCPUs (AMD EPYC).", "a molecule's r²SCAN+rVV10 relaxation in VASP, and its single points in the other functionals, 2 runs (3 to 4 atoms): 344 to 457 s each on 16 vCPUs (AMD EPYC, Intel Xeon)."]}